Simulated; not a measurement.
{"formula": "Cr8ZnAl3", "space_group": "P4/mmm", "property": "relaxed structure and formation energy", "method": {"name": "r²SCAN", "program": "dft", "known_error": "On magnetic metals in our tests, it missed measured formation enthalpies by 0.08 eV per atom and volumes by 2% on average. Its competing phases and elements may have used any of our builds. Put on one zero, their energies agreed within 0.13 meV per atom in nine of ten, but about one magnetic run in fifty ended in another state."}, "notes": ["A learned potential took the relaxation's first steps, and DFT finished it. No distortion of lower symmetry was looked for, except any that an order of spins or orbitals brings, so the crystal may be unstable against one.", "The hull is built from a list of measured and predicted phases of these elements, in the same method. Most of those were relaxed by a learned potential and then loosely by DFT, which in a few left the potential's cell as it was.", "In our tests the cohesive energies of 22 transition metals missed by 0.4 eV per atom on average, and a compound carries its elements' errors in proportion.", "A label such as Cr1 counts that element's sites, in the structure's order.", "The formation energy is relative to antiferromagnetic bcc Cr, hcp Zn and fcc Al.", "Our list of phases has no other structure of this formula, so none was compared.", "The relaxed crystal is itself among the listed phases, one from the Materials Project.", "r²SCAN puts the magnetic metals Cr, Fe and Co too low in energy beside many of their compounds, so one that has been made can seem unstable, most of all where that element is among its competing phases. In our tests, the formation energies of CoSb, Co₂P, Zr₂Co, HfCo₂, FeGe, FeSi and Cr₃Si lay about 0.1 to 0.2 eV per atom above measured ones, but those of Pt's alloys with Cr or Fe (CrPt₃, FePt, FePt₃ and Fe₃Pt) lay about as far below.", "r²SCAN can give a metal moments that are too large, or that the real one lacks, and can choose the wrong order.", "r²SCAN's large moments on Cr made several metals' volumes over 5% too large in our tests."], "caution": "Some of these results are doubtful; see the notes after them.", "structure": {"cell": {"a": 3.027, "c": 17.603}, "sites": [["Cr", "2g", 0, 0, 0.162], ["Cr", "2g", 0, 0, 0.3367], ["Cr", "2h", 0.5, 0.5, 0.0879], ["Cr", "2h", 0.5, 0.5, 0.4126], ["Zn", "1a", 0, 0, 0], ["Al", "1b", 0, 0, 0.5], ["Al", "2h", 0.5, 0.5, 0.2493]], "relaxed_in": "r²SCAN", "before_relaxation": {"source": "a calculated one from the Materials Project", "space_group": "P4/mmm", "cell": {"a": 2.976, "c": 17.221}, "sites": [["Cr", "2g", 0, 0, 0.1576], ["Cr", "2g", 0, 0, 0.3418], ["Cr", "2h", 0.5, 0.5, 0.0923], ["Cr", "2h", 0.5, 0.5, 0.4082], ["Zn", "1a", 0, 0, 0], ["Al", "1b", 0, 0, 0.5], ["Al", "2h", 0.5, 0.5, 0.2506]]}}, "values": {"formation_energy_eV_per_atom": -0.104, "energy_above_hull_meV_per_atom": 39, "cohesive_energy_eV_per_atom": 3.45, "band_gap_eV": 0.0, "states_at_fermi_level_per_eV_per_atom": 0.13, "unenhanced_sommerfeld_coefficient_mJ_per_K2_per_mol_of_atoms": 0.3, "density_g_per_cm3": 5.79, "volume_Å3_per_atom": 13.44, "magnetic_order": "antiferromagnetic", "kind_of_order_is_decided_in_this_method": true, "net_moment_μB_per_formula_unit": 0.0, "dimensions_of_bonding": 3, "is_polar": false, "nearest_neighbours_Å": {"Cr–Cr": 2.51, "Cr–Al": 2.63, "Cr–Zn": 2.64}, "neighbours": {"Cr1": "9 Cr (4 at 2.51, 4 at 3.03 and 1 at 3.08 Å), 4 Al at 2.63 Å and 1 Zn at 2.85 Å", "Cr2 and Cr4": "9 Cr (4 at 2.52 and 5 at 3.03 to 3.08 Å) and 5 Al at 2.64 to 2.87 Å", "Cr3": "9 Cr (4 at 2.51, 4 at 3.03 and 1 at 3.09 Å), 4 Zn at 2.64 Å and 1 Al at 2.84 Å", "Zn": "10 Cr (8 at 2.64 and 2 at 2.85 Å) and 4 Zn at 3.03 Å", "Al1 and Al2": "10 Cr at 2.63 to 2.87 Å and 4 Al at 3.03 Å"}, "lowest_mixture_of_other_formulas": [{"formula": "Cr4Al", "space_group": "I4/m", "share_of_atoms": 0.625, "formation_energy_eV_per_atom": -0.113, "structure_is_from": "Alexandria"}, {"formula": "CrAl", "space_group": "Pm-3m", "share_of_atoms": 0.25, "formation_energy_eV_per_atom": -0.232, "structure_is_by_analogy": true}, {"formula": "CrZn2", "space_group": "P6_3/mmc", "share_of_atoms": 0.125, "formation_energy_eV_per_atom": -0.114, "structure_is_by_analogy": true}], "energy_above_that_mixture_meV_per_atom": 39}, "notes_on_the_results": {"notes": ["The states at the Fermi level are averaged over about 0.1 eV. Its bands overlap so little that this average may be what gives it most of them, so they and the Sommerfeld coefficient are only rough.", "It has no gap, as the valence and conduction bands overlap, by at least 0.20 eV."]}, "run_times": {"relaxation_and_ground_state": ["The learned potential PET-OMat, first guess at the structure, which DFT may not use (12 atoms): 8 s on 4 vCPUs (AMD EPYC).", "r²SCAN single point, 4 runs (12 atoms, spin-polarised): from 4.3 min (64 k-points) to 13 min (196 k-points, light settings) on 4 vCPUs (Intel Xeon), summing to 37 min.", "r²SCAN relaxation, 6 runs: from 11 s (12 atoms, 288 k-points, 7 steps) to 1.9 min (24 atoms, 144 k-points, spin-polarised, 8 steps) on 16 vCPUs, summing to 4.2 min.", "r²SCAN single point, 58 runs (12 atoms): from 9 s (196 k-points, light settings) to 3.2 min (196 k-points, spin-polarised, light settings) on 4 vCPUs (Intel Xeon), summing to 61 min.", "r²SCAN single point, 17 runs (spin-polarised): from 7 s (24 atoms, 128 k-points, light settings) to 48 s (24 atoms, 256 k-points) on 16 vCPUs, summing to 5.2 min.", "r²SCAN single point with band energies, 3 runs (24 atoms, 256 k-points, spin-polarised): from 31 s (bands at 113 k-points) to 2.3 min (bands at 261 k-points) on 16 vCPUs, summing to 3.4 min.", "Together these used 10 vCPU-hours."]}}